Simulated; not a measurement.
{"formula": "La6RhIr2", "space_group": "C2/c", "property": "electric field gradients and quadrupole couplings", "method": {"name": "r²SCAN", "program": "dft", "known_error": "These runs use's own PAW data, which differ from the ground state's."}, "notes": ["The gradients are for atoms at rest. Vzz is the tensor's principal value of largest size. A coupling is the size of eQVzz/h, for the isotope's tabulated quadrupole moment Q (Stone, IAEA, INDC(NDS)-0833, 2021). A site's number counts its element's sites in the structure's order.", "Spin–orbit coupling is left out, which can move the gradients at and beside Ir. In our tests it moved some heavy elements' by next to nothing, and Bi's in Bi₂Se₃ by over half.", "At La1, La2, La3 and Rh, a coarser mesh of k-points may change the gradient by up to a quarter, or by 0.04 × 10²¹ V/m² where it is small."], "caution": "Some of these results are doubtful; see the notes after them.", "structure": {"cell": {"a": 13.502, "b": 12.575, "c": 7.185, "beta": 101.71}, "sites": [["La", "8f", 0.1209, 0.0814, 0.1244], ["La", "8f", 0.1285, 0.2582, 0.617], ["La", "8f", 0.131, 0.4329, 0.1272], ["Rh", "4e", 0, 0.6004, 0.25], ["Ir", "8f", 0.2329, 0.0853, 0.4956]], "relaxed_in": "r²SCAN", "starting_structure": "a calculated one from the Alexandria database"}, "values": {"sites": {"La1": {"Vzz_1e21_V_per_m2": -5.64, "asymmetry": 0.82, "isotope": "139La", "quadrupole_coupling_size_MHz": 28.1, "highest_NQR_line_MHz": 5.59}, "La2": {"Vzz_1e21_V_per_m2": 4.45, "asymmetry": 0.09, "isotope": "139La", "quadrupole_coupling_size_MHz": 22.2, "highest_NQR_line_MHz": 4.75}, "La3": {"Vzz_1e21_V_per_m2": -4.01, "asymmetry": 0.57, "isotope": "139La", "quadrupole_coupling_size_MHz": 20.0, "highest_NQR_line_MHz": 4.14}, "Rh": {"Vzz_1e21_V_per_m2": 2.61, "asymmetry": 0.3}, "Ir": {"Vzz_1e21_V_per_m2": -5.83, "asymmetry": 0.29, "Vzz_axis": "at 79° to its shortest bond (to La)", "isotope": "191Ir", "quadrupole_coupling_size_MHz": 115, "highest_NQR_line_MHz": 58.3}}}, "ground_state": {"method": "r²SCAN", "program": "dft", "energy_above_hull_meV_per_atom": 29, "magnetic_order": "none"}, "notes_on_the_results": {"notes": ["By Löwdin's projections in the DFT code, Ir's d orbitals hold 8.09 electrons, and dxy + dx²−y² − (dxz + dyz)/2 − dz² is 0.00, with z along the axis of Vzz. These counts move charge from anions to cations, so they compare only between sites with like neighbours, and to about 0.03 electron. A positive imbalance makes Vzz more positive, but uneven p orbitals, which aren't counted, often outweigh it.", "The gradient at Ir is less sure than the known error says.", "Where the asymmetry is near 1, Vzz's sign and axis say little."]}, "run_times": {"this_property": ["r²SCAN single point with electric field gradients (18 atoms, 324 k-points): 61 s on 16 vCPUs (Intel Xeon).", "r²SCAN single point with electric field gradients on a coarser k-mesh as a check (18 atoms, 144 k-points): 1.8 min on 4 vCPUs (Intel Xeon).", "r²SCAN single point (18 atoms, 144 k-points): 42 s on 16 vCPUs (AMD EPYC).", "Together these used 35 vCPU-minutes."]}}